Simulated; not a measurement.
{"series": "H₂O splitting across the bonds of amorphous Zn₂SiO₄", "what_changes": "the bond", "about": "These values are gathered from the members' own records, and the series may have further members that aren't given here. A pair of members is compared in the methods that have both. The methods disagree on it if two put it in opposite orders, each by more than any stated margin, and it's otherwise too close to tell if one is within that margin. Signs are counted likewise. A percentage is null where the mean size is within the margin. Agreement between methods doesn't show that they're right.", "quantities": [{"quantity": "the lowest top over the free gas, in eV", "methods_and_checks": ["Plane-wave PAW DFT in VASP 6.6.1, at Γ, in periodic amorphous cells with no surface, which a learned potential quenched or annealed and DFT relaxed. The learned potential PET-MAD searched the bonds, and r²SCAN+rVV10 repeated a few. The other methods are single points at its structures. A molecule H–Y splits across a bond M–X, to give M–Y and X–H. It reacts, with no second one to help it, and energies have no zero-point term. A top is a path's highest saddle, and its barrier counts from the lowest minimum found before it, inside the film. A lowest value is among the few bonds that DFT repeated, and a typical one is a mean over about three near the potential's median. Energies over the free gas include the strain of making room in a cell of fixed volume, which a surface would spare, and which can outweigh the bonds' own energies in a dense film or for a large molecule. At a metal, Y usually ends among several cations, of which M is only one and needn't be the nearest, so a film's different bonds can give much the same products. In a silicate X may have no second Si, so that the reaction there cuts no bridge between two Si. These reactions missed our thin check against measurements: the lowest energies of reaction were about 1.1 eV (530%) too low, the measured ones lay between our lowest and typical ones, and one of three orders was wrong. In small molecules all four functionals put such tops about 0.2 eV (15%) under CCSD(T)'s, so their agreement doesn't bound the error. A typical value is also unsure by about 0.2 eV (11 to 27%), from the choice of bonds. In films with a metal, a harder search moved values by up to 0.4 eV (about half their size), and a large molecule's typical ones by far more."], "members": [{"member": "Si–O", "note": "Of the 6 bonds studied, the molecule splits at another bond first at 1.", "r²SCAN+rVV10": -0.32, "r²SCAN": -0.04, "rev-vdW-DF2": -0.02, "PBE0-D3(BJ)": -0.22}, {"member": "Zn–O", "note": "Of the 6 bonds studied, the molecule falls apart from a start with the bond already open at 1. The lowest start from which it falls apart lies about 0.7 eV under the free gas, in r²SCAN+rVV10. M and X stay bonded.", "r²SCAN+rVV10": -0.83, "r²SCAN": -0.59, "rev-vdW-DF2": -0.53, "PBE0-D3(BJ)": -0.74}], "agreement": {"margin": 0.1, "all methods": {"on_each_member's_sign": {"agree": 1, "disagree": 0, "too_close_to_tell": 1}, "on_each_pair's_order": {"agree": 1, "disagree": 0}}, "r²SCAN against r²SCAN+rVV10": {"on_each_member's_sign": {"agree": 1, "disagree": 0, "too_close_to_tell": 1}, "on_each_pair's_order": {"agree": 1, "disagree": 0}, "mean_difference": 0.26, "mean_absolute_difference_as_percent_of_the_mean_size": 45.2, "mean_absolute_difference_in_changes_between_members_as_percent_of_their_mean_size": 7.8}, "rev-vdW-DF2 against r²SCAN+rVV10": {"on_each_member's_sign": {"agree": 1, "disagree": 0, "too_close_to_tell": 1}, "on_each_pair's_order": {"agree": 1, "disagree": 0}, "mean_difference": 0.3, "mean_absolute_difference_as_percent_of_the_mean_size": 52.2, "mean_absolute_difference_in_changes_between_members_as_percent_of_their_mean_size": 0.0}, "PBE0-D3(BJ) against r²SCAN+rVV10": {"on_each_member's_sign": {"agree": 2, "disagree": 0}, "on_each_pair's_order": {"agree": 1, "disagree": 0}, "mean_difference": 0.095, "mean_absolute_difference_as_percent_of_the_mean_size": 16.5, "mean_absolute_difference_in_changes_between_members_as_percent_of_their_mean_size": 2.0}}}, {"quantity": "the barrier at the bond with the lowest top, in eV", "methods_and_checks": ["Plane-wave PAW DFT in VASP 6.6.1, at Γ, in periodic amorphous cells with no surface, which a learned potential quenched or annealed and DFT relaxed. The learned potential PET-MAD searched the bonds, and r²SCAN+rVV10 repeated a few. The other methods are single points at its structures. A molecule H–Y splits across a bond M–X, to give M–Y and X–H. It reacts, with no second one to help it, and energies have no zero-point term. A top is a path's highest saddle, and its barrier counts from the lowest minimum found before it, inside the film. A lowest value is among the few bonds that DFT repeated, and a typical one is a mean over about three near the potential's median. Energies over the free gas include the strain of making room in a cell of fixed volume, which a surface would spare, and which can outweigh the bonds' own energies in a dense film or for a large molecule. At a metal, Y usually ends among several cations, of which M is only one and needn't be the nearest, so a film's different bonds can give much the same products. In a silicate X may have no second Si, so that the reaction there cuts no bridge between two Si. These reactions missed our thin check against measurements: the lowest energies of reaction were about 1.1 eV (530%) too low, the measured ones lay between our lowest and typical ones, and one of three orders was wrong. In small molecules all four functionals put such tops about 0.2 eV (15%) under CCSD(T)'s, so their agreement doesn't bound the error. A typical value is also unsure by about 0.2 eV (11 to 27%), from the choice of bonds. In films with a metal, a harder search moved values by up to 0.4 eV (about half their size), and a large molecule's typical ones by far more."], "members": [{"member": "Si–O", "note": "Of the 6 bonds studied, the molecule splits at another bond first at 1.", "r²SCAN+rVV10": 0.78, "r²SCAN": 0.79, "rev-vdW-DF2": 0.73, "PBE0-D3(BJ)": 0.83}, {"member": "Zn–O", "note": "Of the 6 bonds studied, the molecule falls apart from a start with the bond already open at 1. M and X stay bonded.", "r²SCAN+rVV10": 0.27, "r²SCAN": 0.26, "rev-vdW-DF2": 0.34, "PBE0-D3(BJ)": 0.26}], "agreement": {"margin": 0.1, "all methods": {"on_each_member's_sign": {"agree": 2, "disagree": 0}, "on_each_pair's_order": {"agree": 1, "disagree": 0}}, "r²SCAN against r²SCAN+rVV10": {"on_each_member's_sign": {"agree": 2, "disagree": 0}, "on_each_pair's_order": {"agree": 1, "disagree": 0}, "mean_difference": 0.0, "mean_absolute_difference_as_percent_of_the_mean_size": 1.9, "mean_absolute_difference_in_changes_between_members_as_percent_of_their_mean_size": 3.9}, "rev-vdW-DF2 against r²SCAN+rVV10": {"on_each_member's_sign": {"agree": 2, "disagree": 0}, "on_each_pair's_order": {"agree": 1, "disagree": 0}, "mean_difference": 0.01, "mean_absolute_difference_as_percent_of_the_mean_size": 11.4, "mean_absolute_difference_in_changes_between_members_as_percent_of_their_mean_size": 23.5}, "PBE0-D3(BJ) against r²SCAN+rVV10": {"on_each_member's_sign": {"agree": 2, "disagree": 0}, "on_each_pair's_order": {"agree": 1, "disagree": 0}, "mean_difference": 0.02, "mean_absolute_difference_as_percent_of_the_mean_size": 5.7, "mean_absolute_difference_in_changes_between_members_as_percent_of_their_mean_size": 11.8}}}, {"quantity": "the lowest energy of reaction, in eV", "methods_and_checks": ["Plane-wave PAW DFT in VASP 6.6.1, at Γ, in periodic amorphous cells with no surface, which a learned potential quenched or annealed and DFT relaxed. The learned potential PET-MAD searched the bonds, and r²SCAN+rVV10 repeated a few. The other methods are single points at its structures. A molecule H–Y splits across a bond M–X, to give M–Y and X–H. It reacts, with no second one to help it, and energies have no zero-point term. A top is a path's highest saddle, and its barrier counts from the lowest minimum found before it, inside the film. A lowest value is among the few bonds that DFT repeated, and a typical one is a mean over about three near the potential's median. Energies over the free gas include the strain of making room in a cell of fixed volume, which a surface would spare, and which can outweigh the bonds' own energies in a dense film or for a large molecule. At a metal, Y usually ends among several cations, of which M is only one and needn't be the nearest, so a film's different bonds can give much the same products. In a silicate X may have no second Si, so that the reaction there cuts no bridge between two Si. These reactions missed our thin check against measurements: the lowest energies of reaction were about 1.1 eV (530%) too low, the measured ones lay between our lowest and typical ones, and one of three orders was wrong. In small molecules all four functionals put such tops about 0.2 eV (15%) under CCSD(T)'s, so their agreement doesn't bound the error. A typical value is also unsure by about 0.2 eV (11 to 27%), from the choice of bonds. In films with a metal, a harder search moved values by up to 0.4 eV (about half their size), and a large molecule's typical ones by far more."], "members": [{"member": "Si–O", "note": "A rearrangement of the film's own is taken out of it.", "r²SCAN+rVV10": -1.89, "r²SCAN": -1.64, "rev-vdW-DF2": -1.68, "PBE0-D3(BJ)": -1.76}, {"member": "Zn–O", "note": "A rearrangement of the film's own is taken out of it.", "r²SCAN+rVV10": -1.41, "r²SCAN": -1.16, "rev-vdW-DF2": -1.14, "PBE0-D3(BJ)": -1.28}], "agreement": {"margin": 0.1, "all methods": {"on_each_member's_sign": {"agree": 2, "disagree": 0}, "on_each_pair's_order": {"agree": 1, "disagree": 0}}, "r²SCAN against r²SCAN+rVV10": {"on_each_member's_sign": {"agree": 2, "disagree": 0}, "on_each_pair's_order": {"agree": 1, "disagree": 0}, "mean_difference": 0.25, "mean_absolute_difference_as_percent_of_the_mean_size": 15.2, "mean_absolute_difference_in_changes_between_members_as_percent_of_their_mean_size": 0.0}, "rev-vdW-DF2 against r²SCAN+rVV10": {"on_each_member's_sign": {"agree": 2, "disagree": 0}, "on_each_pair's_order": {"agree": 1, "disagree": 0}, "mean_difference": 0.24, "mean_absolute_difference_as_percent_of_the_mean_size": 14.5, "mean_absolute_difference_in_changes_between_members_as_percent_of_their_mean_size": 12.5}, "PBE0-D3(BJ) against r²SCAN+rVV10": {"on_each_member's_sign": {"agree": 2, "disagree": 0}, "on_each_pair's_order": {"agree": 1, "disagree": 0}, "mean_difference": 0.13, "mean_absolute_difference_as_percent_of_the_mean_size": 7.9, "mean_absolute_difference_in_changes_between_members_as_percent_of_their_mean_size": 0.0}}}, {"quantity": "a typical top over the free gas, in eV", "methods_and_checks": ["Plane-wave PAW DFT in VASP 6.6.1, at Γ, in periodic amorphous cells with no surface, which a learned potential quenched or annealed and DFT relaxed. The learned potential PET-MAD searched the bonds, and r²SCAN+rVV10 repeated a few. The other methods are single points at its structures. A molecule H–Y splits across a bond M–X, to give M–Y and X–H. It reacts, with no second one to help it, and energies have no zero-point term. A top is a path's highest saddle, and its barrier counts from the lowest minimum found before it, inside the film. A lowest value is among the few bonds that DFT repeated, and a typical one is a mean over about three near the potential's median. Energies over the free gas include the strain of making room in a cell of fixed volume, which a surface would spare, and which can outweigh the bonds' own energies in a dense film or for a large molecule. At a metal, Y usually ends among several cations, of which M is only one and needn't be the nearest, so a film's different bonds can give much the same products. In a silicate X may have no second Si, so that the reaction there cuts no bridge between two Si. These reactions missed our thin check against measurements: the lowest energies of reaction were about 1.1 eV (530%) too low, the measured ones lay between our lowest and typical ones, and one of three orders was wrong. In small molecules all four functionals put such tops about 0.2 eV (15%) under CCSD(T)'s, so their agreement doesn't bound the error. A typical value is also unsure by about 0.2 eV (11 to 27%), from the choice of bonds. In films with a metal, a harder search moved values by up to 0.4 eV (about half their size), and a large molecule's typical ones by far more."], "members": [{"member": "Si–O", "note": "It's over 3 bonds. M and X stay bonded at 1 of them. A doubt at one of them: With the gas taken from the path's start, the film relaxes to a form 0.16 eV over its first, so energies over the bare film may be too high by as much, and the barrier off by as much.", "r²SCAN+rVV10": 1.19, "r²SCAN": 1.47, "rev-vdW-DF2": 1.36, "PBE0-D3(BJ)": 1.32}, {"member": "Zn–O", "note": "It's over 3 bonds. The potential found a path of this reaction's own at only 14 of 24 random bonds. M and X stay bonded at 1 of them. A doubt at one of them: The path's own end is only 0.01 eV under its top, so the way on to the products' lowest form may pass higher. A doubt at one of them: With the gas taken from the path's start, the film relaxes to a form 0.15 eV over its first, so energies over the bare film may be too high by as much, and the barrier off by as much. The path's own end is only 0.11 eV under its top, so the way on to the products' lowest form may pass higher.", "r²SCAN+rVV10": 0.98, "r²SCAN": 1.25, "rev-vdW-DF2": 1.2, "PBE0-D3(BJ)": 1.14}], "agreement": {"margin": 0.1, "all methods": {"on_each_member's_sign": {"agree": 2, "disagree": 0}, "on_each_pair's_order": {"agree": 1, "disagree": 0}}, "r²SCAN against r²SCAN+rVV10": {"on_each_member's_sign": {"agree": 2, "disagree": 0}, "on_each_pair's_order": {"agree": 1, "disagree": 0}, "mean_difference": 0.275, "mean_absolute_difference_as_percent_of_the_mean_size": 25.3, "mean_absolute_difference_in_changes_between_members_as_percent_of_their_mean_size": 4.8}, "rev-vdW-DF2 against r²SCAN+rVV10": {"on_each_member's_sign": {"agree": 2, "disagree": 0}, "on_each_pair's_order": {"agree": 1, "disagree": 0}, "mean_difference": 0.195, "mean_absolute_difference_as_percent_of_the_mean_size": 18.0, "mean_absolute_difference_in_changes_between_members_as_percent_of_their_mean_size": 23.8}, "PBE0-D3(BJ) against r²SCAN+rVV10": {"on_each_member's_sign": {"agree": 2, "disagree": 0}, "on_each_pair's_order": {"agree": 1, "disagree": 0}, "mean_difference": 0.145, "mean_absolute_difference_as_percent_of_the_mean_size": 13.4, "mean_absolute_difference_in_changes_between_members_as_percent_of_their_mean_size": 14.3}}}, {"quantity": "a typical energy of reaction, in eV", "methods_and_checks": ["Plane-wave PAW DFT in VASP 6.6.1, at Γ, in periodic amorphous cells with no surface, which a learned potential quenched or annealed and DFT relaxed. The learned potential PET-MAD searched the bonds, and r²SCAN+rVV10 repeated a few. The other methods are single points at its structures. A molecule H–Y splits across a bond M–X, to give M–Y and X–H. It reacts, with no second one to help it, and energies have no zero-point term. A top is a path's highest saddle, and its barrier counts from the lowest minimum found before it, inside the film. A lowest value is among the few bonds that DFT repeated, and a typical one is a mean over about three near the potential's median. Energies over the free gas include the strain of making room in a cell of fixed volume, which a surface would spare, and which can outweigh the bonds' own energies in a dense film or for a large molecule. At a metal, Y usually ends among several cations, of which M is only one and needn't be the nearest, so a film's different bonds can give much the same products. In a silicate X may have no second Si, so that the reaction there cuts no bridge between two Si. These reactions missed our thin check against measurements: the lowest energies of reaction were about 1.1 eV (530%) too low, the measured ones lay between our lowest and typical ones, and one of three orders was wrong. In small molecules all four functionals put such tops about 0.2 eV (15%) under CCSD(T)'s, so their agreement doesn't bound the error. A typical value is also unsure by about 0.2 eV (11 to 27%), from the choice of bonds. In films with a metal, a harder search moved values by up to 0.4 eV (about half their size), and a large molecule's typical ones by far more."], "members": [{"member": "Si–O", "note": "It's over 3 bonds. M and X stay bonded at 1 of them. A doubt at one of them: With the gas taken from the path's start, the film relaxes to a form 0.16 eV over its first, so energies over the bare film may be too high by as much, and the barrier off by as much.", "r²SCAN+rVV10": 0.38, "r²SCAN": 0.64, "rev-vdW-DF2": 0.64, "PBE0-D3(BJ)": 0.44}, {"member": "Zn–O", "note": "It's over 3 bonds. The potential found a path of this reaction's own at only 14 of 24 random bonds. M and X stay bonded at 1 of them. A doubt at one of them: With the gas taken from the path's start, the film relaxes to a form 0.15 eV over its first, so energies over the bare film may be too high by as much, and the barrier off by as much.", "r²SCAN+rVV10": 0.26, "r²SCAN": 0.53, "rev-vdW-DF2": 0.51, "PBE0-D3(BJ)": 0.38}], "agreement": {"margin": 0.1, "all methods": {"on_each_member's_sign": {"agree": 2, "disagree": 0}, "on_each_pair's_order": {"agree": 0, "disagree": 0, "too_close_to_tell": 1}}, "r²SCAN against r²SCAN+rVV10": {"on_each_member's_sign": {"agree": 2, "disagree": 0}, "on_each_pair's_order": {"agree": 1, "disagree": 0}, "mean_difference": 0.265, "mean_absolute_difference_as_percent_of_the_mean_size": 82.8, "mean_absolute_difference_in_changes_between_members_as_percent_of_their_mean_size": 8.3}, "rev-vdW-DF2 against r²SCAN+rVV10": {"on_each_member's_sign": {"agree": 2, "disagree": 0}, "on_each_pair's_order": {"agree": 1, "disagree": 0}, "mean_difference": 0.255, "mean_absolute_difference_as_percent_of_the_mean_size": 79.7, "mean_absolute_difference_in_changes_between_members_as_percent_of_their_mean_size": 8.3}, "PBE0-D3(BJ) against r²SCAN+rVV10": {"on_each_member's_sign": {"agree": 2, "disagree": 0}, "on_each_pair's_order": {"agree": 0, "disagree": 0, "too_close_to_tell": 1}, "mean_difference": 0.09, "mean_absolute_difference_as_percent_of_the_mean_size": 28.1, "mean_absolute_difference_in_changes_between_members_as_percent_of_their_mean_size": 50.0}}}]}